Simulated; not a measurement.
{"formula": "Au2InGa2", "space_group": "P2_1/m", "property": "relaxed structure and formation energy", "method": {"name": "r²SCAN", "program": "our DFT code", "known_error": "On alloys and other crystals with few anions or none in our tests, it missed measured formation enthalpies by 0.05 eV per atom and volumes by 1.5% on average. Its competing phases and elements may have used any of our builds. Put on one zero, their energies agreed within 0.13 meV per atom in nine of ten, but about one magnetic run in fifty ended in another state."}, "notes": ["DFT took every step of the relaxation. No distortion of lower symmetry was looked for, except any that an order of spins or orbitals brings, so the crystal may be unstable against one.", "The values with spin–orbit coupling rest on a further run, with no atom moved. All the others leave it out. In our tests on six compounds, our DFT code and VASP differed by 0.01 eV per atom on average in the coupling's effect on the formation energy.", "The hull is built from a list of measured and predicted phases of these elements, in the same method. Most of those were relaxed by a learned potential and then loosely by DFT, which in a few left the potential's cell as it was.", "In our tests the cohesive energies of 22 transition metals missed by 0.4 eV per atom on average, and a compound carries its elements' errors in proportion.", "The states at the Fermi level are averaged over about 0.1 eV.", "A label such as Au1 counts that element's sites, in the structure's order.", "The formation energy is relative to fcc Au, tetragonal In and α-Ga."], "caution": "Some of these results are doubtful; see the notes after them.", "structure": {"cell": {"a": 5.139, "b": 4.393, "c": 8.918, "beta": 92.5}, "sites": [["Au", "2e", 0.1738, 0.25, 0.0389], ["Au", "2e", 0.2763, 0.25, 0.6385], ["In", "2e", 0.669, 0.25, 0.1676], ["Ga", "2e", 0.7841, 0.25, 0.5117], ["Ga", "2e", 0.7682, 0.25, 0.8018]], "relaxed_in": "r²SCAN", "before_relaxation": {"source": "a calculated one from the Alexandria database", "space_group": "P2_1/m", "cell": {"a": 5.06, "b": 4.491, "c": 9.299, "beta": 93.81}, "sites": [["Au", "2e", 0.1793, 0.25, 0.0369], ["Au", "2e", 0.272, 0.25, 0.6387], ["In", "2e", 0.6824, 0.25, 0.1713], ["Ga", "2e", 0.7652, 0.25, 0.5111], ["Ga", "2e", 0.7773, 0.25, 0.8021]]}}, "values": {"formation_energy_eV_per_atom": -0.175, "energy_above_hull_meV_per_atom": 91, "cohesive_energy_eV_per_atom": 3.16, "band_gap_eV": 0.0, "states_at_fermi_level_per_eV_per_atom": 0.28, "unenhanced_sommerfeld_coefficient_mJ_per_K2_per_mol_of_atoms": 0.66, "density_g_per_cm3": 10.7, "volume_Å3_per_atom": 20.11, "magnetic_order": "none", "formation_energy_with_spin_orbit_eV_per_atom": -0.188, "band_gap_with_spin_orbit_eV": 0.0, "states_at_fermi_level_with_spin_orbit_per_eV_per_atom": 0.28, "dimensions_of_bonding": 3, "is_polar": false, "nearest_neighbours_Å": {"Au–Ga": 2.58, "Ga–Ga": 2.59, "Au–In": 2.75}, "neighbours": {"Au1": "3 Ga (2 at 2.63 and 1 at 2.90 Å), 4 In (1 at 2.75, 1 at 2.88 and 2 at 3.00 Å) and 2 Au at 2.90 Å", "Au2": "6 Ga at 2.58 to 3.04 Å and 2 In at 2.80 Å", "In": "6 Au at 2.75 to 3.00 Å and 4 Ga (1 at 3.10, 2 at 3.16 and 1 at 3.32 Å)", "Ga1": "4 Au (2 at 2.58, 1 at 2.73 and 1 at 2.89 Å), 3 Ga (1 at 2.59 and 2 at 3.14 Å) and 1 In at 3.10 Å", "Ga2": "1 Ga at 2.59 Å, 5 Au at 2.63 to 3.04 Å and 3 In (2 at 3.16 and 1 at 3.32 Å)"}, "lowest_mixture_of_other_formulas": [{"formula": "AuGa", "space_group": "Pnma", "share_of_atoms": 0.4, "formation_energy_eV_per_atom": -0.219, "structure_is_from": "the Materials Project"}, {"formula": "AuGa2", "space_group": "Fm-3m", "share_of_atoms": 0.3, "formation_energy_eV_per_atom": -0.225, "structure_is_from": "the Materials Project"}, {"formula": "AuIn2", "space_group": "Fm-3m", "share_of_atoms": 0.3, "formation_energy_eV_per_atom": -0.312, "structure_is_from": "the Materials Project"}], "energy_above_that_mixture_meV_per_atom": 74}, "notes_on_the_results": {"notes": ["Started from a learned potential's guess instead, DFT relaxes the crystal into another form, which isn't clearly lower.", "The crystal lies 91 meV per atom above another structure of this formula, one from the Materials Project in space group P6_3/mmc. That structure has a formation energy of −0.266 eV per atom and 20.2 Å³ per atom, and is listed with 10 atoms in its primitive cell. On its own mesh of k-points, that structure's gap is zero in r²SCAN. The Materials Project or the COD lists a sample in that space group.", "No lower state came from starting with parallel spins."]}, "run_times": {"relaxation_and_ground_state": ["The learned potential PET-MAD, first guess at the structure, which DFT may not use (10 atoms): 13 s on 4 vCPUs (AMD EPYC).", "Our DFT code, r²SCAN single point, 4 runs (10 atoms): from 17 s (160 k-points, light settings) to 19 s (48 k-points, spin-polarised) on 4 vCPUs (Intel Xeon), summing to 72 s.", "Our DFT code, r²SCAN single point, 6 runs (10 atoms): from 9 s (168 k-points, spin-polarised, light settings) to 16 s (448 k-points) on 16 vCPUs (Intel Xeon), summing to 76 s.", "Our DFT code, r²SCAN relaxation, 5 runs (10 atoms): from 17 s (72 k-points, 5 steps) to 36 s (420 k-points, 6 steps) on 16 vCPUs (Intel Xeon), summing to 2.1 min.", "Our DFT code, r²SCAN single point with band energies (10 atoms, 252 k-points, bands at 326 k-points): 14 s on 16 vCPUs (AMD EPYC).", "Our DFT code, r²SCAN single point with density of states (10 atoms, 96 k-points, 768-point k-mesh for the density of states): 17 s on 16 vCPUs (Intel Xeon).", "Our DFT code, r²SCAN+SOC single point with density of states (10 atoms, 96 k-points, 768-point k-mesh for the density of states): 46 s on 16 vCPUs (Intel Xeon).", "Together these used 81 vCPU-minutes."]}}